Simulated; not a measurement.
{"formula": "Rb4Zr3Te16", "space_group": "C2/c", "property": "electric field gradients and quadrupole couplings", "method": {"name": "r²SCAN+rVV10", "program": "dft", "known_error": "In our tests on 74 crystals, 83 quadrupole couplings of various elements lay typically 10% from the measured ones, and within 25% four times in five, though small ones can be far off."}, "notes": ["The gradients are for atoms at rest. Vzz is the tensor's principal value of largest size. A coupling is the size of eQVzz/h, for the isotope's tabulated quadrupole moment Q (Stone, IAEA, INDC(NDS)-0833, 2021). A site's number counts its element's sites in the structure's order.", "Spin–orbit coupling is left out, which can move the gradients at and beside Te. In our tests it moved some heavy elements' by next to nothing, and Bi's in Bi₂Se₃ by over half.", "The remaining notes are on the crystal's structure and ground state.", "Without spin–orbit coupling, a narrow gap in r²SCAN+rVV10 of a compound of Sb, Te, Hg or Tl can be too wide as well as too narrow."], "caution": "Some of these results are doubtful; see the notes after them.", "values": {"sites": {"Rb1": {"Vzz_1e21_V_per_m2": -1.36, "asymmetry": 0.61, "Vzz_axis": "towards a neighbouring Te", "isotope": "87Rb", "quadrupole_coupling_size_MHz": 4.39, "highest_NQR_line_MHz": 2.33}, "Rb2": {"Vzz_1e21_V_per_m2": -3.17, "asymmetry": 0.69, "Vzz_axis": "at 37° to its shortest bond (to Te)", "isotope": "87Rb", "quadrupole_coupling_size_MHz": 10.2, "highest_NQR_line_MHz": 5.51}, "Zr1": {"Vzz_1e21_V_per_m2": -5.55, "asymmetry": 0.58, "isotope": "91Zr", "quadrupole_coupling_size_MHz": 23.6, "highest_NQR_line_MHz": 6.7}, "Zr2": {"Vzz_1e21_V_per_m2": 5.13, "asymmetry": 0.86, "isotope": "91Zr", "quadrupole_coupling_size_MHz": 21.9, "highest_NQR_line_MHz": 5.91}, "Te1": {"Vzz_1e21_V_per_m2": 67.1, "asymmetry": 0.09}, "Te2": {"Vzz_1e21_V_per_m2": -25.3, "asymmetry": 0.47}, "Te3": {"Vzz_1e21_V_per_m2": 78.0, "asymmetry": 0.07}, "Te4": {"Vzz_1e21_V_per_m2": 63.2, "asymmetry": 0.36}, "Te5": {"Vzz_1e21_V_per_m2": 63.2, "asymmetry": 0.24}, "Te6": {"Vzz_1e21_V_per_m2": 62.2, "asymmetry": 0.38}, "Te7": {"Vzz_1e21_V_per_m2": -19.1, "asymmetry": 0.54}, "Te8": {"Vzz_1e21_V_per_m2": 78.2, "asymmetry": 0.15}}}, "structure": {"cell": {"a": 12.037, "b": 18.659, "c": 15.084, "beta": 102.82}, "sites": [["Rb", "8f", 0.0985, 0.1494, 0.4291], ["Rb", "8f", 0.1067, 0.3619, 0.8689], ["Zr", "4e", 0, 0.393, 0.25], ["Zr", "8f", 0.1793, 0.1114, 0.7717], ["Te", "8f", 0.0155, 0.061, 0.8782], ["Te", "8f", 0.0518, 0.3541, 0.4452], ["Te", "8f", 0.1195, 0.4673, 0.124], ["Te", "8f", 0.1454, 0.2404, 0.6607], ["Te", "8f", 0.1478, 0.2711, 0.2141], ["Te", "8f", 0.1513, 0.1785, 0.9442], ["Te", "8f", 0.1886, 0.0472, 0.2422], ["Te", "8f", 0.2022, 0.4538, 0.3741]], "relaxed_in": "r²SCAN+rVV10", "starting_structure": "a measured one from the Crystallography Open Database"}, "ground_state": {"method": "r²SCAN+rVV10", "program": "dft", "energy_above_hull_meV_per_atom": 0, "magnetic_order": "none"}, "notes_on_the_results": {"notes": ["Where the asymmetry is near 1, Vzz's sign and axis say little."]}, "run_times": {"this_property": ["r²SCAN+rVV10 single point with electric field gradients (46 atoms, 24 k-points): 1.7 min on 16 vCPUs (Intel Xeon)."]}}